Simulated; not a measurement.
{"series": "the W 4f line of W that is bonded to eight W and two O at an interface, from that of the W electrode there, by the stack", "what_changes": "the stack, and the atom's own place and strain", "about": "These values are gathered from the members' own records, and the series may have further members that aren't given here. A pair of members is compared in the methods that have both. The methods disagree on it if two put it in opposite orders, each by more than any stated margin, and it's otherwise too close to tell if one is within that margin. Signs are counted likewise. A percentage is null where the mean size is within the margin. Agreement between methods doesn't show that they're right.", "quantities": [{"quantity": "its shift, in eV", "methods_and_checks": ["XPS binding energies by ΔSCF in VASP 6.6.1, with plane waves to 420 eV and PAW potentials, in the meta-GGA r²SCAN, the meta-GGA LAK and the GGA PBEsol, each self-consistent. A binding energy is the total energy with one core electron taken from one atom, less the ground state's, with the atoms held. The valence electrons relax about the hole. The hole is spherical and has no spin, and the other core electrons are frozen, so there are no multiplets, spin–orbit splittings, satellites or widths. The structures were relaxed beforehand in our DFT code's r²SCAN. The runs have the one k-point (¼, ¼, 0), 0.2 eV of Gaussian smearing and no spin. The electron goes to the Fermi level, so the cell stays neutral. The hole's periodic images are removed by this study's own model of a Gaussian charge between grounded plates, with the oxide's calculated optical permittivity. The metal's electrons screen the hole, partly on its own atom, whose gain is counted in the bands within about 1 eV of the Fermi level. Holes are made only in the metal and within about 5.5 Å of it, since in so small a cell a further one and its images can pull the oxide's conduction band down to the Fermi level. Each binding energy is calculated as a difference from the same line in a gas, and put on an absolute scale by the measured W 4f₇/₂ at 37.92 eV in W(CO)₆ (as given in Chen, Lawrence Berkeley Laboratory preprint LBL-11443, 1980). A shift uses no measured value. Against measurements, this study's HSE06 values (r²SCAN's at metals) were off on average by 0.32 eV (28.4%) in 55 shifts of atoms at interfaces or defects (with the right sign in 50 of the 51 of 0.3 eV or more), 0.33 eV (12.1%) in 16 shifts between layers (with the right sign in 16 of the 16 of 0.3 eV or more) and 0.42 eV (42% of a typical shift of 1 eV) in 38 lines counted from another element's or from a metal's Fermi level. Our marks are 25% with nine right signs in ten for each of the first two groups, and 0.5 eV for the third. By those, the first misses. Without GeO₂'s values, whose miss led us to change Ge's PAW file, the first group was 0.29 eV (26.6%) off, and the first misses. 49 more measured values have no calculated one. A measured peak's assignment to a bonding is itself often inferred, and some were measured on another shell, as Ga's and Ge's 3d. Of the shifts in the first two groups, W's 3 were 0.08 eV (22%) off, too small. As a test of the frozen core, HSE06's shifts between gas molecules were set against all-electron ΔSCF in PySCF: W 4f was, in one shift, 0.20 eV (5%) too large. Each value is one atom's, in one small model, and atoms of one bonding differ by a few tenths of an eV in a glass. The core is frozen but for the hole."], "members": [{"member": "W2 in a stack of amorphous Al₂O₃ between W(110) electrodes, in the electrode's outer plane at interface 2", "r²SCAN": 0.25, "LAK": 0.25, "PBEsol": 0.22}, {"member": "W65 in a stack of amorphous Al₂O₃ between W(110) electrodes with 6.2 more O per nm², in the electrode's outer plane at interface 1", "r²SCAN": 0.46, "LAK": 0.45, "PBEsol": 0.42}, {"member": "W67 in a stack of amorphous HfO₂ between W(110) electrodes with 6.2 more O per nm², in the electrode's outer plane at interface 1", "r²SCAN": 0.37, "LAK": 0.36, "PBEsol": 0.35}, {"member": "W69 in a stack of monoclinic HfO₂(010) between W(110) electrodes with 5.6 more O per nm², in the electrode's outer plane at interface 1", "r²SCAN": 0.47, "LAK": 0.48, "PBEsol": 0.44}, {"member": "W7 in a stack of amorphous HfO₂ between W(110) electrodes, in the electrode's outer plane at interface 2", "note": "In r²SCAN this glass's bands lie about 0.3 eV lower in its middle than near its faces, which a charged defect feels. ", "r²SCAN": 0.42, "LAK": 0.42, "PBEsol": 0.4}, {"member": "W71 in a stack of orthorhombic Hf₀.₅Zr₀.₅O₂ between W(001) electrodes with 6.0 more O per nm², in the electrode's outer plane at interface 1", "r²SCAN": 0.29, "LAK": 0.3, "PBEsol": 0.25}, {"member": "W74 in a stack of monoclinic HfO₂(010) between W(110) electrodes, in the electrode's outer plane at interface 1", "r²SCAN": 0.16, "LAK": 0.16, "PBEsol": 0.17}, {"member": "W9 in a stack of monoclinic HfO₂(010) between W(110) electrodes with 5.6 more O per nm², in the electrode's outer plane at interface 2", "r²SCAN": -0.04, "LAK": -0.06, "PBEsol": -0.02}], "agreement": {"margin": 0.1, "all methods": {"on_each_member's_sign": {"agree": 7, "disagree": 0, "too_close_to_tell": 1}, "on_each_pair's_order": {"agree": 18, "disagree": 0, "too_close_to_tell": 10}}, "LAK against r²SCAN": {"on_each_member's_sign": {"agree": 7, "disagree": 0, "too_close_to_tell": 1}, "on_each_pair's_order": {"agree": 19, "disagree": 0, "too_close_to_tell": 9}, "mean_difference": -0.0025, "mean_absolute_difference_as_percent_of_the_mean_size": 2.4, "mean_absolute_difference_in_changes_between_members_as_percent_of_their_mean_size": 6.0}, "PBEsol against r²SCAN": {"on_each_member's_sign": {"agree": 7, "disagree": 0, "too_close_to_tell": 1}, "on_each_pair's_order": {"agree": 18, "disagree": 0, "too_close_to_tell": 10}, "mean_difference": -0.0187, "mean_absolute_difference_as_percent_of_the_mean_size": 8.5, "mean_absolute_difference_in_changes_between_members_as_percent_of_their_mean_size": 12.5}}}]}